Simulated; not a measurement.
{"title": "Diffusion of Ag through β-Ta, as an interstitial", "series": ["Ag in elemental metals, between the sites", "Guests in β-Ta, between the sites"], "method": "Plane-wave PAW DFT in our DFT code, in a neutral periodic cell of the ideal crystal, of fixed size, at 0 K, with no zero-point energy or spin–orbit coupling. The learned potential PET-OMat-S 1.0 proposed starting structures, and gives none of the values. r²SCAN relaxed them with quicker settings: a 2×2×2 k-mesh, a smearing of 0.2 eV, coarser grids, larger cores for a host's late metals, and plane waves that fade out around 390 eV. r²SCAN's energies are single points at those structures, on a 5×5×5 mesh (interpolated from a coarser one) with that cutoff at 450 eV and a search for lower electronic and magnetic states, and are extrapolated from a smearing of 0.1 eV to none. PBEsol, RPBE and optB86b-vdW gave single points on the coarse mesh, with spin only where r²SCAN has moments and with those structures stretched to each one's own lattice, and take r²SCAN's correction for the mesh. Tantalum has 13 valence electrons.", "search": "The potential found 26 forms and tried 114 paths between them. r²SCAN then made 25 relaxations, screened the saddles that could matter by single points, and made 20 climbing-image elastic bands, from bent starts. No saddle's vibrations were calculated. The search lets the guest push out a host atom that stays near, but adds no other defect to the ideal crystal. This is diffusion through the perfect lattice, while in a real film grain boundaries are often much faster.", "definitions": "The migration barrier is the highest saddle of the lowest path found on which the guest can travel without end, over the defect's lowest form. The highest saddle over the guest's own element is the solution energy plus the barrier. The guest comes from face-centred cubic Ag. A relaxation volume is by how much the defect would swell the crystal at a fixed shape (which the bulk modulus also assumes), and directions are on the conventional cell's three axes.", "known_errors": "Against measurements, the main method's activation energies, by the lower of both routes, were 24% off on average (0.28 eV, and at worst 56% too low, for Ni in Zr) for 5 fast diffusers in Ti and Zr. Differences between guests in one host were off by 0.26 eV, which is 26% of their mean size, and 6 of the 6 over 0.3 eV had the right sign. That misses our mark for the values. The barrier wasn't checked apart from the other terms. In tests, a final mesh 1.6 times as dense moved 9 barriers by 0.01 eV on average (0.4% of their size, and 0.03 eV at most), and 21 vacancies' formation energies by 0.03 eV on average (1.4% of their size, and 0.13 eV at most). Cells of twice the size moved 14 barriers by 0.09 eV on average (3.0% of their size, and 0.39 eV at most), and 12 vacancies' formation energies by 0.07 eV on average (2.3% of their size, and 0.29 eV at most). VASP in our DFT code's place moved 7 barriers by 0.01 eV on average (0.3% of their size, and 0.02 eV at most), and 4 vacancies' formation energies by 0.01 eV on average (0.3% of their size, and 0.02 eV at most). The search can miss a lower path or form. Of 53 routes that a test searched again, twice as hard and with other potentials, 4 ended with a saddle or a resting form over 0.1 eV lower, and 2 with one that much higher, by up to 23% of the barrier. ", "doubts": ["Some of these results are doubtful; see the notes after them."], "host": {"name": "β-Ta", "structure": "σ type (the β phase)", "space_group": "P4_2/mnm (136)", "r²SCAN lattice constants, Å": [10.209, 10.209, 5.304], "r²SCAN bulk modulus, GPa": 203, "supercell": "120 sites, at least 14.44 Å from their images"}, "values": {"migration barrier, eV": {"r²SCAN": 1.1, "PBEsol": 0.94, "RPBE": 1.08, "optB86b-vdW": 0.94}, "solution energy, eV": {"r²SCAN": 4.43, "PBEsol": 4.24, "RPBE": 4.29, "optB86b-vdW": 4.21}, "highest saddle over the guest's own element, eV": {"r²SCAN": 5.53, "PBEsol": 5.18, "RPBE": 5.37, "optB86b-vdW": 5.15}, "highest saddle over the guest on a host's site, eV": {"r²SCAN": 4.74, "PBEsol": 4.63, "RPBE": 4.58, "optB86b-vdW": 4.52}, "directions": "That barrier is for travel along [0 0 1] or any equivalent.", "migration barrier in all three dimensions, eV": {"r²SCAN": 1.2, "PBEsol": 1.16, "RPBE": 1.1, "optB86b-vdW": 1.14}, "agreement": "r²SCAN, PBEsol, RPBE and optB86b-vdW put the migration barrier from 0.94 to 1.10 eV, a spread of 15% of r²SCAN's value."}, "rates": {"about": "Each is log₁₀ of a rate in s⁻¹, as ν exp(−E/kT) with that functional's energy. ν is 1.3 THz, the frequency in a sine-shaped well of the limiting hop's r²SCAN height, length and mass. That leaves out the entropy and the number of equivalent hops, which can add two or more decades, and an error of 0.1 eV is 0.75 decades at 400 °C.", "one interstitial's passages over the highest saddle": {"100 °C": {"r²SCAN": -2.7, "PBEsol": -0.6, "RPBE": -2.5, "optB86b-vdW": -0.6}, "400 °C": {"r²SCAN": 3.9, "PBEsol": 5.0, "RPBE": 4.0, "optB86b-vdW": 5.1}, "800 °C": {"r²SCAN": 7.0, "PBEsol": 7.7, "RPBE": 7.0, "optB86b-vdW": 7.7}}}, "the lowest form, in r²SCAN": {"form": "The guest lies off the sites, 1.87 Å from the nearest.", "guest's nearest atoms' distances, Å": {"Ta": [2.43, 2.43, 2.55, 2.55, 2.88, 2.9]}, "guest's Bader charge, e": -1.14, "guest's Bader volume, Å³": 18.8, "guest's moment, μB": 0.0, "relaxation volume, Å³": 22.3, "atoms around the guest (x y z from it, Å)": "Ta 0.52 -2.37 0.02; Ta -2.38 0.52 0.02; Ta 1.47 1.47 -1.47; Ta 1.46 1.47 1.49; Ta -0.77 -0.77 -2.66; Ta -0.77 -0.77 2.68; Ta 3.04 -1.11 0.02; Ta -1.11 3.04 0.02"}, "the highest saddle, in r²SCAN": {"on a hop in which": "an atom of Ta moves 2.24 Å, an atom of Ta moves 1.74 Å, an atom of Ta moves 1.74 Å and the guest moves 1.38 Å", "guest's nearest atoms' distances, Å": {"Ta": [2.66, 2.68, 2.73, 2.77, 2.82, 2.88, 2.89, 2.89, 3.04, 3.04, 3.21, 3.25]}, "guest's Bader charge, e": -1.21, "guest's Bader volume, Å³": 18.7, "guest's moment, μB": 0.0, "relaxation volume, Å³": 20.4, "atoms around the guest (x y z from it, Å)": "Ta -2.50 -0.90 0.10; Ta 0.84 2.54 0.10; Ta 1.66 -1.26 1.76; Ta 1.79 -1.55 -1.42; Ta -1.82 1.78 -1.22; Ta -0.47 -2.84 0.10; Ta 2.82 0.64 0.10; Ta -1.80 1.77 1.41; Ta 1.18 0.96 -2.63; Ta -0.98 -1.24 -2.60; Ta -1.02 -1.22 2.79; Ta 1.17 1.08 2.84"}, "path": {"about": "Energies here are r²SCAN's with the quicker settings, over form A, which is the lowest with the final ones. These hops can be repeated without end, and each round advances the guest by 5.3 Å along [0 0 1] on average.", "forms": {"A": {"energy, eV": 0.0, "form": "The guest lies off the sites, 1.87 Å from the nearest."}, "B": {"energy, eV": 0.31, "form": "The guest lies off the sites, 0.71 Å from the nearest. Empty or shared sites: Ta (0.7 Å from the guest), Ta (3.4 Å from the guest). An atom of Ta (2.6 Å from the guest) lies off the sites, 2.43 Å from an atom of Ta. An atom of Ta (4.0 Å from the guest) lies off the sites, 2.43 Å from an atom of Ta."}}, "hops": [{"from": "A", "to": "B", "in which": "the guest moves 2.16 Å and an atom of Ta moves 1.87 Å", "top, eV": 0.6}, {"from": "B", "to": "B", "in which": "an atom of Ta moves 2.24 Å, an atom of Ta moves 1.74 Å, an atom of Ta moves 1.74 Å and the guest moves 1.38 Å", "top, eV": 1.07}, {"from": "B", "to": "A", "in which": "the guest moves 2.16 Å and an atom of Ta moves 1.87 Å", "top, eV": 0.6}]}, "notes_on_the_results": {"doubts": ["The search stopped with hops still untried that might give a lower path."]}, "run_times": ["r²SCAN relaxation of the perfect supercell, in our DFT code (120 atoms): 214 s on 16 vCPUs (AMD EPYC).", "r²SCAN single points at the full cutoff, on the fine mesh with a search for lower electronic states, and on the coarse mesh, in our DFT code (120 atoms): 1,021 s on 16 vCPUs (AMD EPYC).", "single points in PBEsol, RPBE, optB86b-vdW, in our DFT code (120 atoms): 202 s on 8 vCPUs (AMD EPYC).", "relaxations of a reference crystal or molecule in each functional, in our DFT code, 6 runs (1 to 30 atoms): 5 to 105 s each on 8 vCPUs (AMD EPYC, Intel Xeon).", "a search for forms and paths with the learned potential PET-OMat-S 1.0, which only proposes structures (121 atoms): 938 s on 8 vCPUs (Intel Xeon).", "a stretch of the search for the lowest path, which is many r²SCAN relaxations and elastic bands, in our DFT code, 9 runs (121 atoms): 2,736 to 4,152 s each on 16 vCPUs (AMD EPYC, Intel Xeon).", "a stretch of the search for the lowest path, which is many r²SCAN relaxations and elastic bands, in our DFT code (121 atoms): 459 s on one H100.", "r²SCAN single points at the full cutoff, on the fine mesh with a search for lower electronic states, and on the coarse mesh, in our DFT code, 5 runs (121 atoms): 48 to 60 s each on one H100.", "single points in PBEsol, RPBE, optB86b-vdW, in our DFT code (121 atoms): 35 s on one H100."]}